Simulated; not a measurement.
{"material": "amorphous Ta₆₀Ti₄₀ oxide", "nominal_atomic_percent": {"O": 69.7, "Ta": 18.18, "Ti": 12.12}, "how_its_cells_were_made": "The learned potential PET-MAD-S 1.6 cooled 6 melts of about 99 atoms (starting temperature 3900 to 4400 K) at 86 to 96 K/ps, with its pressure corrected to DFT's, to 45% of their starting temperature, and then to 300 K in a few ps. VASP, in r²SCAN+rVV10 without spin, then relaxed each glass's atoms and volume at 0 K. Springs kept the hot anions from pairing. So fast a quench leaves more disorder than a real glass has, and the composition may really crystallise or unmix.", "cell": "Number 1 of 6. One cell's values scatter about the glass's.", "atoms_in_the_cell": {"O": 69, "Ta": 18, "Ti": 12}, "structure": {"method": "A learned potential's quench, last relaxed in r²SCAN+rVV10 by our DFT code.", "cubic_cell_side_angstrom": 10.906, "positions_angstrom": {"O": [[6.81, 1.02, 6.78], [0.49, 2.2, 8.53], [8.76, 4.85, 1.25], [3.72, 6.75, 1.48], [6.78, 4.49, 6.3], [3.04, 0.88, 7.54], [5.91, 1.48, 2.65], [3.12, 3.98, 1.24], [8.4, 9.19, 0.07], [8.56, 10.63, 8.53], [6.56, 5.79, 1.66], [7.73, 5.16, 4.31], [1.69, 8.6, 0.15], [8.95, 1.96, 9.98], [0.14, 0.42, 6.78], [5.26, 10.67, 8.1], [7.45, 7.19, 6.7], [8.73, 9.86, 6.02], [6.16, 8.99, 1.78], [5.25, 4.03, 2.95], [3.39, 3.78, 4.57], [6.85, 8.78, 8.64], [9.6, 5.73, 6.16], [10.54, 3.47, 5.28], [1.64, 6.39, 7.27], [6.58, 7.4, 3.91], [8.65, 4.68, 9.65], [4.67, 9.12, 10.23], [5.02, 2.97, 7.85], [3.35, 8.58, 7.87], [9.89, 5.12, 3.33], [4.69, 1.47, 5.26], [8.94, 3.23, 7.37], [3.08, 1.68, 2.72], [0.16, 8.4, 4.38], [1.36, 1.53, 0.97], [4.91, 6.18, 6.15], [1.9, 3.59, 6.81], [6.06, 9.41, 5.7], [6.94, 3.14, 0.41], [10.26, 0.22, 3.97], [1.48, 1.83, 4.86], [10.6, 10.62, 10.75], [1.16, 3.48, 2.95], [2.05, 5.94, 10.14], [8.17, 2.4, 4.45], [10.88, 3.67, 10.87], [10.9, 8.44, 6.96], [0.13, 4.94, 8.46], [1.54, 10.42, 2.45], [1.71, 10.19, 5.17], [0.61, 5.84, 1.58], [6.68, 0.05, 10.55], [9.37, 7.16, 8.74], [2.66, 3.29, 9.54], [7.02, 7.04, 10.48], [1.68, 7.74, 2.6], [4.19, 9.58, 3.57], [10.12, 2.21, 2.44], [4.61, 1.71, 0.25], [1.14, 5.75, 4.59], [2.97, 7.74, 5.17], [6.53, 5.45, 8.73], [5.17, 4.81, 10.68], [2.66, 0.15, 10.16], [7.51, 10.43, 3.68], [3.73, 5.51, 8.1], [9.25, 7.42, 2.7], [8.22, 0.84, 1.43]], "Ta": [[10.59, 6.59, 7.43], [7.2, 10.16, 7.14], [4.48, 2.4, 3.66], [0.1, 6.81, 3.33], [2.39, 9.04, 3.93], [8.78, 3.87, 5.62], [2.91, 2.41, 0.25], [4.67, 5.13, 1.52], [10.53, 4.02, 1.73], [10.63, 9.86, 5.73], [1.55, 3.93, 4.92], [7.17, 4.96, 10.76], [8.67, 1.0, 3.29], [8.74, 0.06, 10.33], [1.38, 10.43, 0.51], [6.07, 9.21, 3.8], [9.91, 3.29, 9.09], [6.51, 8.91, 10.88]], "Ti": [[7.57, 7.1, 8.56], [3.79, 10.0, 8.94], [2.08, 4.83, 8.65], [2.02, 6.89, 0.75], [6.38, 1.51, 0.88], [1.47, 1.68, 7.09], [5.38, 4.7, 7.54], [8.17, 5.97, 2.73], [1.06, 1.47, 3.14], [4.93, 1.35, 7.07], [6.61, 6.25, 5.46], [3.31, 7.1, 6.86]]}}, "density": {"method": "The volume that VASP's r²SCAN+rVV10 gave after the learned potential's quench.", "known_error": "It was 4% from the measured density (root mean square) in 45 oxide glasses and dense films.", "g_per_cm3": 6.32}, "thermal_conductivity": {"method": "Calculated by the harmonic theory of Allen and Feldman, in r²SCAN+rVV10 without spin, by our plane-wave PAW DFT code. That relaxed the cell's atoms again at its volume, to 0.003 eV/Å, and found its force constants by perturbation theory, at 500 eV and Γ. They were interpolated to 4×4×4 wavevectors, with the long-ranged forces of the Born charges. A mode's diffusivity sums its couplings to the others by the heat flux, and we gave that sum's delta function a Gaussian's standard deviation of 1.2 meV, which is four spacings of the lower half of the modes. The modes have Bose–Einstein statistics, and the structure is frozen at every temperature. Anharmonicity, the long free paths of sound waves, any electrons' heat and a film's interfaces are left out.", "known_error": "It usually reads low, and it failed its check on films. For about 55 bulk oxide glasses at room temperature, it gave a median 0.8 of the measured value, and 0.65 to 1.1 for eight in ten. About a quarter of those were measured as diffusivities, which we multiplied by our own heat capacities. For 19 oxide and nitride films the median was 0.8 too, but that range was 0.5 to 1.6, and it predicted the changes between one laboratory's films no better than assuming none. In–Zn and In–Ga–Zn oxides read 0.45 to 0.75, and no oxide of Hf or Zr could be checked. Other temperatures are nearly unchecked, and the cold values can be much lower still, as Si₃N₄'s was at 100 K.", "cautions": ["Some of these results are doubtful; see the notes after them."], "at_300_k_w_per_m_k": 0.782, "along_x_y_and_z_at_300_k_w_per_m_k": [0.813, 0.768, 0.765], "by_temperature_w_per_m_k": {"100 K": 0.39, "150 K": 0.538, "200 K": 0.645, "250 K": 0.724, "300 K": 0.782, "400 K": 0.859, "500 K": 0.904, "600 K": 0.932}, "notes_on_the_results": {"cautions": ["In this cell, some interpolated modes away from Γ are imaginary, and are left out."]}}, "dielectric_response": {"method": "Perturbation theory in r²SCAN+rVV10 by our DFT code, on a shifted 2×2×2 mesh, with the ions' part from the harmonic modes at Γ. One soft mode can dominate that part in a cell.", "known_error": "These weren't themselves checked against measurements. In 356 oxide cells both constants were a median 2% above those of a method in VASP, whose static constant erred by about 25% against measured oxides. That one was 1.6 to 1.8 times too high for five of nine films with much La or Zr, and only 0.4 to 0.6 of the four highest measured constants, those of Nb₂O₅, SrTa₂O₆, LaLuO₃ and a bismuth borate.", "electronic_dielectric_constant": 4.69, "static_dielectric_constant": 24.9, "mean_born_charges_e": {"O": -2.58, "Ta": 6.45, "Ti": 5.18}}, "run_times": ["r²SCAN+rVV10 relaxation, perturbation theory with a field and Allen–Feldman sums in our DFT code (99 atoms): 585 s on 16 vCPUs (AMD EPYC)."]}